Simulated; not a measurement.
{"formula": "AgAu14Al", "space_group": "P4/mmm", "property": "Bader charges", "method": {"name": "r²SCAN, with Bader's analysis of the density", "program": "our DFT code", "known_error": "In our tests on over 100 crystals, our DFT code's and VASP's mean charges of an element differed by 0.01 e in the median, and by about 0.3 e at most, in perchlorates, where our DFT code's match a calculation with all the electrons."}, "notes": ["Sites are numbered by element in the order of the structure's list, and are given only where an element's atoms differ by 0.05 e or more.", "A Bader charge is not an oxidation state: in a salt it's usually smaller, and in an alloy it also counts how the atoms share the space.", "Our own script averages the atoms' charges, and gives any maximum of the density on a bond between two like atoms of a non-metal or metalloid to those atoms.", "Electrons between the atoms, as in an electride, count as an atom's unless the density has a maximum there.", "The values leave out spin–orbit coupling."], "values": {"mean_charges_e": {"Ag": 0.3, "Au": -0.14, "Al": 1.71}, "charges_of_unlike_sites_e": {"Au1": -0.06, "Au2": -0.01, "Au3": -0.01, "Au4": -0.25, "Au5": -0.18}, "mean_basin_volumes_Å3": {"Ag": 14.9, "Au": 18.1, "Al": 8.2}}, "structure": {"cell": {"a": 5.841, "c": 8.124}, "sites": [["Ag", "1a", 0, 0, 0], ["Au", "1b", 0, 0, 0.5], ["Au", "1d", 0.5, 0.5, 0.5], ["Au", "2e", 0, 0.5, 0.5], ["Au", "2f", 0, 0.5, 0], ["Au", "8r", 0.2538, 0.2538, 0.2444], ["Al", "1c", 0.5, 0.5, 0]], "relaxed_in": "r²SCAN", "starting_structure": "a calculated one from the Alexandria database"}, "ground_state": {"method": "r²SCAN", "program": "our DFT code", "energy_above_hull_meV_per_atom": 16, "magnetic_order": "none"}, "run_times": {"this_property": ["Our DFT code, r²SCAN single point with Bader charges (16 atoms, 768 k-points): 24 s on 16 vCPUs (Intel Xeon)."]}}